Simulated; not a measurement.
{"formula": "Ti3Ni2Au3", "space_group": "P-62m", "property": "Bader charges", "method": {"name": "r²SCAN, with Bader's analysis of the density", "program": "our DFT code", "known_error": "In our tests on over 100 crystals, our DFT code's and VASP's mean charges of an element differed by 0.01 e in the median, and by about 0.3 e at most, in perchlorates, where our DFT code's match a calculation with all the electrons."}, "notes": ["A Bader charge is not an oxidation state: in a salt it's usually smaller, and in an alloy it also counts how the atoms share the space.", "Our own script averages the atoms' charges, and gives any maximum of the density on a bond between two like atoms of a non-metal or metalloid to those atoms.", "Electrons between the atoms, as in an electride, count as an atom's unless the density has a maximum there.", "The values leave out spin–orbit coupling."], "values": {"mean_charges_e": {"Ti": 1.52, "Ni": -0.83, "Au": -0.96}, "mean_basin_volumes_Å3": {"Ti": 9.8, "Ni": 14.4, "Au": 21.1}}, "structure": {"cell": {"a": 6.767, "c": 3.065}, "sites": [["Ti", "3f", 0.4146, 0, 0], ["Ni", "2d", "1/3", "2/3", 0.5], ["Au", "3g", 0.7559, 0, 0.5]], "relaxed_in": "r²SCAN", "starting_structure": "a calculated one from the Alexandria database"}, "ground_state": {"method": "r²SCAN", "program": "our DFT code", "energy_above_hull_meV_per_atom": 24, "magnetic_order": "none"}, "run_times": {"this_property": ["Our DFT code, r²SCAN single point with Bader charges (8 atoms, 1,024 k-points): 56 s on 4 vCPUs (AMD EPYC)."]}}